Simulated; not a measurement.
{"formula": "CaLaFeTiO6", "space_group": "Pc", "property": "altermagnetism and spin splitting", "method": {"name": "r²SCAN+U (U = 2.5 eV on Fe and 1.4 eV on Ti)", "program": "dft", "known_error": "Its classing of a given order agreed with a second analysis for all 137 antiferromagnets in our tests, so it is as sure as the calculated order and structure."}, "notes": ["The remaining notes are on the crystal's structure and ground state.", "In our tests on oxides, the gap in r²SCAN with a U missed measured ones by 0.5 eV on average, and was about as often too wide as too narrow.", "r²SCAN+U can choose the wrong magnetic order, or give one to a crystal that really has none."], "structure": {"cell": {"a": 5.474, "b": 5.533, "c": 9.497, "beta": 125.18}, "sites": [["Ca", "2a", 0, 0.2071, 0], ["La", "2a", 0.4849, 0.2808, 0.5007], ["Fe", "2a", 0.7397, 0.2508, 0.2497], ["Ti", "2a", 0.2419, 0.2497, 0.7516], ["O", "2a", 0.0672, 0.0318, 0.2889], ["O", "2a", 0.4032, 0.4649, 0.2071], ["O", "2a", 0.4827, 0.0372, 0.7122], ["O", "2a", 0.5682, 0.2658, 0.9963], ["O", "2a", 0.9227, 0.2293, 0.5038], ["O", "2a", 0.9966, 0.456, 0.7921]], "relaxed_in": "r²SCAN+U (U = 2.5 eV on Fe and 1.4 eV on Ti)", "starting_structure": "a calculated one from the Materials Project"}, "values": {"is_altermagnet": false, "largest_spin_moment_within_a_sphere_μB": 3.99, "best_other_order_less_best_altermagnet_meV_per_magnetic_atom": -11}, "ground_state": {"method": "r²SCAN+U", "program": "dft", "energy_above_hull_meV_per_atom": 13, "magnetic_order": "antiferromagnetic"}, "notes_on_the_results": {"notes": ["In the calculated order, spins are opposed in all of the Fe–Fe pairs at 5.47 Å and in half at 5.50 Å. The real crystal's pattern can be another.", "It isn't an altermagnet, since a translation takes one spin's atoms to the other's, which makes the two spins' bands the same at every k-point. Of the orders that were searched, the best altermagnet lies 11 meV per Fe higher. That compares the best order of each sort on the structure and k-points of the search's rougher runs, and so leaves out what each gains by relaxing."]}}